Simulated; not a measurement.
{"formula": "GeVMoO6", "space_group": "Pc", "property": "effective masses", "method": {"name": "r²SCAN+U without spin–orbit coupling or phonons, as the bare bands' conductivity masses, averaged over each edge's carriers at 300 K", "program": "The DFT code and BoltzTraP2 26.3.1"}, "notes": ["A carrier's mass is the harmonic mean over directions.", "The distance to the next band is the least at one k-point, among the states within 0.1 eV of the edge.", "The moments are held in their order, which a real crystal may have lost at 300 K. Another order, even of nearly the same energy, can halve or double a heavy mass.", "Values are capped at 50 mₑ. A heavier mass is only rough, and the interpolation's noise can make it far too light.", "These masses can depend strongly on the U, and with the same U two codes differed by a quarter in one of our tests. Real carriers in such a crystal may hop as small polarons, which are left out.", "Coordinates of k are in the reciprocal axes of the conventional cell.", "The remaining notes are on the crystal's structure and ground state.", "The gap in r²SCAN+U may be too narrow, but a U on Mo or W can also open a gap in a crystal that is really a metal.", "r²SCAN+U can choose the wrong magnetic order, or give one to a crystal that really has none.", "A U can give moments to a compound with one d electron that really has none, as it does the metal SrVO₃, and VO₂, whose ions really pair.", "With a U, an order of the d orbitals can distort a crystal far more than it really does."], "caution": "Some of these results are doubtful; see the notes after them.", "values": {"electron_mass_mₑ": 3.8, "electron_masses_by_direction_mₑ": {"along b": 2.1, "at 4° from a": 4.8, "at 4° from the normal to the ab plane": 9.1}, "electron_density_of_states_mass_mₑ": 4.1, "effective_density_of_conduction_states_at_300_K_per_cm3": 2.1e+20, "conduction_bottom_at": "zone-boundary point k = (0, 0.5, 0.5)", "distance_to_the_next_conduction_band_of_its_spin_eV": 0.39, "hole_mass_mₑ": 5.9, "hole_masses_by_direction_mₑ": {"along a": 4.1, "along b": 4.1, "normal to the ab plane": "over 50"}, "hole_density_of_states_mass_mₑ": 6.3, "effective_density_of_valence_states_at_300_K_per_cm3": 4e+20, "valence_top_at": "zone-boundary point k = (0, 0, 0.5)", "distance_to_the_next_valence_band_of_its_spin_eV": 0.44}, "structure": {"cell": {"a": 4.525, "b": 4.526, "c": 10.027, "beta": 116.26}, "sites": [["Ge", "2a", 0, 0.2483, 0], ["V", "2a", 0.3226, 0.2549, 0.3331], ["Mo", "2a", 0.6647, 0.2516, 0.6645], ["O", "2a", 0.0475, 0.4571, 0.843], ["O", "2a", 0.2899, 0.0378, 0.4919], ["O", "2a", 0.3537, 0.4352, 0.1621], ["O", "2a", 0.6463, 0.0575, 0.8391], ["O", "2a", 0.7045, 0.4502, 0.4959], ["O", "2a", 0.9787, 0.0583, 0.1631]], "relaxed_in": "r²SCAN+U (U = 1 eV on V and 2.7 eV on Mo)", "starting_structure": "a calculated one from the Alexandria database"}, "ground_state": {"method": "r²SCAN+U", "program": "dft", "energy_above_hull_meV_per_atom": 16, "magnetic_order": "antiferromagnetic"}, "notes_on_the_results": {"notes": ["Holes, whose edge lies at the zone-boundary point k = (0, 0, 0.5): 4.08 mₑ along a, 4.10 along b and 64 normal to the ab plane, with a harmonic mean of 5.95. Their density-of-states mass, with all bands and valleys, is 6.31 mₑ. At the edge's own wavevector, the next band of its spin lies 0.61 eV lower. Among the states within 0.1 eV of the edge, that vertical distance falls to about 0.44 eV.", "The remaining notes are on the crystal's structure and ground state.", "The crystal's relaxation began in space group P4_2nm with 18 atoms in the primitive cell, and didn't keep that symmetry."], "on_the_method": {"known_error": "We have no test on magnets or on bands as narrow as its electrons' and holes', whose masses depend strongly on the functional and the U, and whose real carriers often hop as small polarons."}}, "run_times": {"this_property": ["r²SCAN+U single point with band energies, 5 runs (18 atoms, 192 k-points, spin-polarised): from 53 s (bands at 118 k-points) to 93 s (bands at 320 k-points) on 16 vCPUs (AMD EPYC), summing to 6.0 min.", "BoltzTraP2, band interpolation and Boltzmann transport (18 atoms, 6 bands, 526 irreducible k-points): 16 s on 4 vCPUs (AMD EPYC).", "Together these used 96 vCPU-minutes."]}}